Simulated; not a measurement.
{"formula": "Sn", "space_group": "I4_1/amd", "property": "dilute substitutional solute", "of": {"solute": "S"}, "method": {"name": "r²SCAN supercell, relaxed in a fixed cell and corrected for its strain", "program": "dft", "known_error": "In pure non-magnetic metals, plain r²SCAN missed 22 measured heats of solution by 0.13 eV on average and up to 0.5, 32 changes of volume by 0.6 Å³ and up to 3.8, with transition metals' the worst, and 18 bindings with a vacancy by 0.07 eV and up to 0.2, and all three heats at saturation were 0.3 to 0.7 eV too high."}, "notes": ["One atom of S took the place of one of Sn in a supercell of 48 atoms that repeats every 11.8 Å, and the atoms were relaxed in the fixed cell.", "No site between the atoms was calculated. Each relaxation kept its starting symmetry, so a lower form with less would have been missed. Zero-point motion and the entropy of vibrations are left out.", "The values leave out spin–orbit coupling.", "The remaining notes are on the crystal's structure and ground state.", "A real form can lie above another if it is made at high pressure or temperature. DFT can also misrank two forms, as r²SCAN puts rutile above anatase, and hcp Co above bcc.", "r²SCAN puts grey tin, the reference for Sn, about 0.1 eV per atom too far below white tin, the metal (against the real difference in Mehl et al., arXiv:2010.07168). So a metal's formation energy can be about 0.1 eV too high for each Sn atom, as our fit to measured intermetallics also finds, with a wide scatter. That changes its energy above the hull only where elemental Sn is a competing phase."], "caution": "The crystal's structure or ground state is in some doubt; see the notes after the results.", "values": {"replaces": "Sn", "heat_of_solution_from_its_element_eV": 0.04, "the_same_with_the_replaced_atom_put_in_its_reference_form_eV": -0.09, "heat_of_solution_at_saturation_eV": null, "change_of_volume_Å3_per_solute_atom": -6.6, "strongest_binding_with_a_neighbouring_vacancy_eV": 0.33}, "structure": {"origin_choice": 2, "cell": {"a": 5.881, "c": 3.19}, "sites": [["Sn", "4a", 0, 0.75, 0.125]], "relaxed_in": "r²SCAN", "starting_structure": "a measured one from the Crystallography Open Database"}, "ground_state": {"method": "r²SCAN", "program": "dft", "energy_above_hull_meV_per_atom": 126, "magnetic_order": "none"}, "notes_on_the_results": {"notes": ["Its heat of solution is −0.09 eV, counted from orthorhombic S₈ (space group Fddd). At saturation the heat is 0.88 eV, with a chemical potential, counted from the element at 0 K, of −0.98 eV for S, in equilibrium with solid SnS from the Materials Project. The higher that is, the less dissolves. The heats in these notes put the replaced atom in its element's reference form, which by this method lies 126 meV per atom below the host. That lowers them by as much, or by more where a compound sets one. The heat at saturation isn't settled for this form of the host, and is only for information.", "Relaxing moves the nearest atoms: 6 Sn by between 0.12 Å inwards and 0.01 Å outwards. By the cell's stress and the host's bulk modulus, each atom of S would shrink the crystal by 6.6 Å³, or 24% of a mean atom's volume. No moment was put on the solute.", "Its binding energy with a vacancy of Sn at 3.05 Å is 0.33 eV, so they attract. There the S moves 0.26 Å away from the empty site. With other neighbours it is 0.08 eV for Sn at 3.19 Å. Each is counted from the solute and the vacancy in cells of their own, with every cell corrected for its strain.", "The remaining notes are on the crystal's structure and ground state.", "Another structure of this formula, a measured one (COD 9008568) in space group Fd-3m, lies 126 meV per atom below the crystal."]}, "run_times": {"this_property": ["Choice of a supercell: 3 s on 16 vCPUs (Intel Xeon).", "r²SCAN single point, 3 runs (2 atoms, 3,000 k-points): 8 s each on 4 vCPUs (AMD EPYC), summing to 24 s.", "r²SCAN single point, 5 runs (5×5×5 k-mesh): from 89 s to 3.4 min (both of those: 47 atoms) on 16 vCPUs, summing to 13 min.", "r²SCAN relaxation in a fixed cell, 8 runs (16 k-points): from 32 s (48 atoms, 4 steps) to 1.7 min (47 atoms, 11 steps) on 16 vCPUs (AMD EPYC), summing to 7.0 min.", "Together these used 5.3 vCPU-hours.", "Its runs, timed or not, include those on the perfect crystal, but not any shared ones behind its elements' energies and its competing phases."]}}